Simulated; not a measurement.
{"formula": "GaAl3N4", "space_group": "Pmn2_1", "property": "point defect", "of": {"defect": "Fe on Ga's site"}, "method": {"name": "r²SCAN supercell at one k-point, searched from several starting structures in PBEsol, relaxed in VASP, given its energies by single points in our DFT code, corrected for its size, and set against HSE06's band edges", "program": "VASP 6.6.1 for the supercells' structures, with our DFT code for their energies, our DFT code for the band edges and the permittivity, and pydefect 0.10.1 for the correction", "known_error": "Twenty-nine levels of Ti to Cu, nearly all in tetrahedral semiconductors, were 0.2 eV from measured ones on average, but both in gaps of over 3.5 eV were 0.8 too high; formation energies were 0.5 eV off for Schottky and Frenkel pairs, nearly all in halides, and a like calculation of neutral oxygen vacancies was 0.8 eV off. All those tests but the oxygen vacancies' had VASP's energies for the supercells, and not our DFT code's. The cells weren't relaxed again in our DFT code, which would usually change the energies only slightly. A capture's relaxation and emission peak are more sensitive to that."}, "notes": ["Charges from +3 to −3 were calculated, in a supercell of 64 atoms whose images lie 9.7 Å apart. There, at one mean-value k-point, away from Γ, VASP relaxed 32 defect structures with PBEsol, and then, with r²SCAN, the best at each charge that the defect held. A relaxation stops, often at its first step in the second functional, once it is predicted to gain under 4 meV more in the first or 8 meV in the second, and that gain is counted. One that runs out of steps may have up to 50 meV left. The size correction (after Kumagai and Oba) uses a static permittivity of 8.1 to 9.4 by axis.", "N₂ is taken as no richer than at 1000 K and 1 bar, and all else is at 0 K.", "The remaining notes are on the crystal's structure and ground state.", "The gap in r²SCAN is typically 20 to 30% too narrow, by our tests."], "caution": "Some of these results are doubtful; see the notes after them.", "values": {"host_band_gap_eV": 4.96, "stable_charges": [2, 1, 0, -1], "transition_levels": [{"charges": "+2/+1", "above_valence_band_eV": 0.28, "below_conduction_band_eV": 4.69}, {"charges": "+1/0", "above_valence_band_eV": 0.79, "below_conduction_band_eV": 4.18}, {"charges": "0/-1", "above_valence_band_eV": 3.63, "below_conduction_band_eV": 1.34}], "formation_energy_with_fermi_level_at_valence_band_top_eV": {"+3": 0.46, "+2": 0.31, "+1": 0.59, "0": 1.38, "-1": 5.0, "-2": 10.53}, "formation_energy_with_fermi_level_in_mid_gap_eV": 1.38, "growth_for_these_energies": {"favours_the_defect": "most", "chemical_potentials_from_elements_at_0_K_eV": {"Fe": -0.08, "Ga": -0.28}, "in_equilibrium_with": ["N₂ gas at 1000 K and 1 bar", "solid AlN from the Materials Project", "solid Fe₃Ga from the Materials Project"]}, "unpaired_electrons": {"+2": 3, "+1": 4, "0": 5, "-1": 4}, "capture_of_a_carrier": {"charge_before": -1, "captures": "hole", "zero_phonon_line_eV": 3.63, "relaxation_energy_eV": 0.61, "mean_phonon_energy_meV": 85, "huang_rhys_factor": 7.2, "classical_barrier_to_nonradiative_capture_eV": 3.71, "emission_peak_if_radiative_eV": 3.01, "emission_width_at_300_K_eV": 0.56}}, "structure": {"cell": {"a": 6.248, "b": 5.41, "c": 5.039}, "sites": [["Ga", "2a", 0, 0.1661, 0], ["Al", "2a", 0, 0.8314, 0.4996], ["Al", "4b", 0.2499, 0.3339, 0.4995], ["N", "2a", 0, 0.1651, 0.3899], ["N", "2a", 0, 0.8248, 0.876], ["N", "4b", 0.2444, 0.6631, 0.3758]], "relaxed_in": "r²SCAN", "starting_structure": "a calculated one from the Alexandria database"}, "ground_state": {"method": "r²SCAN", "program": "our DFT code", "energy_above_hull_meV_per_atom": 2, "magnetic_order": "none"}, "notes_on_the_results": {"notes": ["Aligned by the mean electrostatic potential, HSE06's valence-band top lies 0.64 eV below r²SCAN's, and its conduction-band bottom 0.12 eV above r²SCAN's, whose gap is 4.20 eV with the supercell's settings. Unless it is said below, a deep level stays put while those edges move, so its depth changes by that edge's shift.", "The formation energies and levels are from single points in our DFT code with r²SCAN, at the same k-point, on the structures that VASP relaxed: the perfect cell's and the defect's at charges of +3, +2, +1, 0, −1, −2 and −3. The elements' energies are our DFT code's too, as the chemical potentials are. The structures, the spins, the orbitals that decide which states count and the relaxation that follows a capture are VASP's. So are r²SCAN's own gap and band edges above.", "At a charge of −1, with four unpaired electrons and 93% of the atoms' spin on one Fe, it has 4 N at 2.05 Å, where Ga had 4 N at 1.95 Å. At a charge of 0, with five unpaired electrons and 86% of the atoms' spin on one Fe, it has 4 N at 1.97 Å, where Ga had 4 N at 1.95 Å. At a charge of +1, with four unpaired electrons and 89% of the atoms' spin on one Fe, it has 4 N at 1.92 Å, where Ga had 4 N at 1.95 Å. At a charge of +2, with three unpaired electrons and 89% of the atoms' spin on one Fe, it has 4 N at 1.85 Å, where Ga had 4 N at 1.95 Å.", "These energies put the crystal 2 meV per atom above its competing phases of other formulas, which is within the functional's error, so it is taken as level with them, which narrows the chemical potentials' range or fixes them.", "At a charge of −1 the defect can capture a hole from the valence-band top, which frees 3.63 eV. The atoms then move, by 0.7 amu^½ Å in mass-weighted distance, and give 0.61 eV to phonons, so the emission peaks at 3.01 eV. Of that relaxation, 0.24 eV is the correction for the cell's size, mostly for the ions' polarisation beyond it. The motion and its forces are only those within the cell. By the forces that set off that motion, the phonons' mean energy is 85 meV, and so the Huang–Rhys factor is 7.2. That makes the band 0.54 eV wide at half its height in the cold, and 0.56 eV at 300 K. The two states' parabolas cross 3.7 eV up, which is the classical barrier to capture without light. Any error in HSE06's gap passes into these energies. Stiff modes rule the phonons' mean energy, so the Huang–Rhys factor is a lower bound. This isn't the light of a transition within Fe's own d or f shells, which wasn't calculated. In our tests in GaN, this method's emission peaks were 0.15 to 0.9 eV too low.", "Where Fe has a partly filled d or f shell, its levels are less sure, since r²SCAN misplaces such a shell. That near the valence-band top, and at so high a charge, (+2/+1) may not lie in the gap at all, given the error of the correction for the cell's size.", "With the Fermi level at the valence-band top, the formation energy is 16.78 eV at a charge of −3. By these runs that charge is never stable, and in a larger cell the defect may not keep it.", "At a charge of +3, where it isn't stable, the last carriers may be the band's own, which only so small a cell holds near the defect. The size correction reaches 2.0 eV, so the energy at a charge of +3 is less sure. The level (+2/+1) lies inside r²SCAN's own valence band, and would leave the gap if it moved with that edge to HSE06's. Only the nearest neighbours are listed, so longer bonds may be left out. HSE06 often makes so wide a gap too narrow, by a few tenths of an eV or, in the widest, by over 2 eV, so levels may lie further from one edge or both than is given, and one just inside the true gap may be missed. The edges' error also passes into the formation energies of charged states, and of those with a shallow or localised carrier."]}, "run_times": {"this_property": ["Our DFT code, r²SCAN single point, 9 runs: from 5 s (16 atoms, 54 k-points) to 38 s (64 atoms, 1 k-point, spin-polarised, charged cell) on 4 vCPUs, summing to 3.8 min.", "Our DFT code, HSE06 single point (16 atoms, 36 k-points): 19 s on 16 vCPUs (AMD EPYC).", "Our DFT code, r²SCAN single point with band energies (16 atoms, 108 k-points, bands at 4 k-points): 7 s on 4 vCPUs (AMD EPYC).", "Our DFT code, r²SCAN DFPT Γ-point phonons, permittivity and Born charges with their ground state (16 atoms, 54 k-points, further k-points of its own for the field's response): 25 s on 16 vCPUs (AMD EPYC).", "pydefect, finite-size charge corrections, 36 runs: 2 to 4 s each on 4 vCPUs (AMD EPYC), summing to 90 s.", "Its runs, timed or not, include those on the perfect crystal, and any on an element, but not those behind its hull of competing phases."]}}